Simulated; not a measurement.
{"formula": "In4Sn3O12", "space_group": "P1", "property": "second-order optical susceptibility", "method": {"name": "r²SCAN perturbation theory to third order, for the electrons at low frequency with the ions held", "program": "The DFT code, with our own scripts for the figures over directions", "known_error": "In our tests on 17 crystals with gaps over 1.5 eV in r²SCAN, a main entry was typically 15% from the one measured with infrared light and at worst 3 times it, in NaNO₂, and small entries were far rougher."}, "notes": ["The response has local fields but no excitons, and keeps r²SCAN's own gap, which is about 1.8 eV on its k-mesh, though a mesh can miss the band edges.", "d is half of χ⁽²⁾, in Voigt's notation with x along a and y in the plane of a and b. Symmetry, and Kleinman's at low frequency, gives the entries that aren't listed, and all change sign in the inverted crystal.", "A powder's d is Kurtz and Perry's root mean square over orientations, which ignores phase matching. The largest d is a size, without its sign.", "Miller's ratio is the powder's d over the cube of the mean linear susceptibility.", "Where a cation has a lone pair, as Pb, Bi and Sn can, r²SCAN can greatly overstate the polar distortion, as it did in PbTiO₃ and Sn₂P₂S₆.", "The values leave out spin–orbit coupling.", "The remaining notes are on the crystal's structure and ground state.", "The gap of an oxide of Zn, Cd, In or tetravalent Sn in r²SCAN is often half the real one."], "values": {"powder_d_pm_per_V": 0.96, "largest_d_with_pump_and_harmonic_polarised_alike_pm_per_V": 2.2, "light_polarised_for_that_d": "at θ = 83° from z and φ = −116° from x", "d_pm_per_V": {"d22": 1.37, "d12": 1.01, "d33": 0.55, "d14": -0.32, "d31": 0.2, "d16": 0.17, "d23": -0.14, "d32": -0.13, "d11": -0.08, "d13": -0.06}, "refractive_indices_for_light_polarised": {"at θ = 29° from z and φ = 165° from x": 2.098, "at θ = 63° from z and φ = −41° from x": 2.103, "at θ = 79° from z and φ = 55° from x": 2.105}, "miller_ratio_pm_per_V": 0.024}, "structure": {"cell": {"a": 6.184, "b": 6.242, "c": 6.273, "alpha": 99.47, "beta": 99.46, "gamma": 99.46}, "sites": [["In", "1a", 0, 0, 0], ["In", "1a", 0.0924, 0.5525, 0.2547], ["In", "1a", 0.5343, 0.2897, 0.18], ["In", "1a", 0.7058, 0.8153, 0.4666], ["Sn", "1a", 0.2558, 0.0831, 0.5444], ["Sn", "1a", 0.3968, 0.6902, 0.8627], ["Sn", "1a", 0.7922, 0.3746, 0.7243], ["O", "1a", 0.0781, 0.5859, 0.9063], ["O", "1a", 0.2159, 0.2647, 0.294], ["O", "1a", 0.3022, 0.7595, 0.5544], ["O", "1a", 0.3403, 0.0032, 0.9568], ["O", "1a", 0.4521, 0.373, 0.7511], ["O", "1a", 0.478, 0.6252, 0.1739], ["O", "1a", 0.574, 0.105, 0.4609], ["O", "1a", 0.7147, 0.7684, 0.8058], ["O", "1a", 0.8106, 0.2736, 0.0248], ["O", "1a", 0.8144, 0.4975, 0.4479], ["O", "1a", 0.9856, 0.1179, 0.6822], ["O", "1a", 0.9841, 0.8667, 0.2874]], "relaxed_in": "r²SCAN", "starting_structure": "a calculated one from the Materials Project"}, "ground_state": {"method": "r²SCAN", "program": "dft", "energy_above_hull_meV_per_atom": 40, "magnetic_order": "none"}, "run_times": {"this_property": ["r²SCAN DFPT Raman tensors and χ⁽²⁾ with their ground state (19 atoms, 4×4×4 k-mesh, 6×6×6 k-mesh for the density and further k-points of its own for the field's response): 16 min on 16 vCPUs (AMD EPYC)."]}}